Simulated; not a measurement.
{"film": "amorphous In–Ga–Sn–Zn oxide (In:Ga:Sn:Zn = 2:1:1:2)", "defect": "one added H", "series": "Added H atoms in amorphous In–Ga–Sn–Zn oxide (In:Ga:Sn:Zn = 2:1:1:2), from site to site", "method": "Plane-wave PAW DFT in our DFT code, at the one k-point (¼, ¼, ¼) and at the film's own fixed lattice. r²SCAN found the structures, with the middle of a smooth cutoff at 330 eV in the searches and then at 540 eV. HSE06, DD-PBE0 and HISS are single points at those structures, at 510 eV. DD-PBE0 has 1/ε∞ = 0.259 of exact exchange, by the film's calculated ε∞, and HISS is a double range-separated hybrid. An even number of electrons was relaxed without spin, and then tested for a lower magnetic state in r²SCAN, but in the hybrids only at saddles with a narrow gap. \"HSE06, relaxed\" is no single point, but has each structure converged again in HSE06. At each charge DFT relaxed starting structures about the site, and for a full shell that stayed there a learned potential proposed more. The lowest form at the site was taken, which needn't be the lowest in the cell. Where hops were searched, it then settled, step by step, into any lower minimum that it reaches with its electrons kept, either over less than 0.2 eV or, if that minimum is no hop away, by a way no higher than its lowest hop. Values are for the settled form unless they say otherwise. H was searched throughout one sphere, of radius 3.5 Å about an O, so its forms lie at different places. At +1 it's a hydroxyl. At −1 it was searched as H⁻ on metal, and separately as a hydroxyl beside two electrons that metals trap within 4.2 Å of the H, and a level takes the lower of those in each method unless it says otherwise. That second search mostly began by drawing two metals together as the O between them made way, or by making room for a lone pair on any Sn, Sb or Ge. It had no learned potential, hops or settling, so how fast its form arises is unknown, and charge 0 wasn't started from it. A hop moves an O or H by over 1.5 Å to another site, or changes what an H is bonded to. It keeps any trapped electrons at every minimum and saddle on its way, and in r²SCAN has a barrier back of at least 0.15 eV. Its barrier is r²SCAN's highest saddle over the start, with no zero-point energy or correction for images. Where it has several, those within 0.1 eV of that one were tested too, and some lower ones, as where its prefactor is large. Its rate adds the waiting time over any of them that lengthens the wait by a quarter or more in some method. An untested one may still be the slowest. A rate is along that one way, and counts no time in any minimum but the start. A hop's end may fall further. A single hop may be undone, so these aren't the activation energies of diffusion. Climbing-image nudged elastic bands (NEBs) ran towards the likeliest neighbouring minima. A saddle was sought at each hump, and any that converged was relaxed down both sides, until saddles, or NEBs with no hump, joined the two ends, or a few rounds had run. The lowest hops found are given, with each sort of end in turn. Rates are from harmonic transition-state theory with quantum modes and no thermal expansion, times Skodje and Truhlar's tunnelling factor for a parabolic barrier. A prefactor is one saddle's rate divided by exp(−barrier/kT), so it includes the zero-point energy, which the barrier leaves out. Every method's rate has r²SCAN's prefactor, in which any other mode within 15 cm⁻¹ of zero counts as 15. The modes are the whole cell's, at the lower cutoff. Structures and charges are r²SCAN's. A metal counts as bonded to O and to H within 2.65 and 2.45 Å for In, 2.35 and 2.2 Å for Ga, 2.6 and 2.35 Å for Sn and 2.5 and 2.25 Å for Zn. A bond to O is broken or made if it passes that by 0.15 Å on both sides. Coordinates are in Å from the O, the vacant site, the H or the middle of two H.", "film's_making": "The film is modelled by 6 cubic and periodic cells of 145 atoms, with no surface and no hydrogen of their own. They're fully oxidised (In at +3, Ga at +3, Sn at +4, Zn at +2), so no cation dopes them, and they have no carriers. A learned potential cooled each from a melt, at 30 K/ps from 1,900 to 700 K, at no pressure. Its cations began mixed at random, and cells so small can't show whether they would separate. 1 more of this film's cells was dropped for beginning to crystallise. r²SCAN relaxed the cells to zero pressure, though a cube keeps a shear stress, mostly of 1 to 2 GPa, and aged them: it put a vacancy (neutral, and +2) or a proton at each O, or a hydride beside each metal atom, relaxed, undid that and relaxed again, and kept forms that were over 0.04 eV lower with no O–O or metal–metal bond. A wider search can still find lower ones. A sputtered or ALD film isn't made so, and its structure may differ.", "known_errors": "A random sample of defects was repeated, across some tens of amorphous oxides of In or Sn with various other cations. At the same structures, 55 r²SCAN barriers differed in VASP by 0.04 eV (root mean square; 5% of their mean). Against the RPA at the same structures, 227 barriers differed by 14% of their mean in r²SCAN, 8% in HSE06, 7% in DD-PBE0 and 18% in HISS (root mean squares). On average r²SCAN's were 7% lower, and HISS's 7% higher. The following tests are of the same methods in amorphous In–Ga–Zn oxides, and not in this film. At 34 sites r²SCAN's search was repeated with twice the effort and another seed. Of their 50 lowest barriers, 37 stayed within 0.05 eV. The rest moved by a median of 24%, and three several-fold, mostly as the defect began in another form. At the full cutoff and with opposite finite differences, 12 hops' r²SCAN prefactors moved by 0.08 of a decade (root mean square; 20%), but the harmonic approximation itself wasn't tested. Converged again in cells eight times as large, in r²SCAN at the lower cutoff, 61 barriers moved by 0.10 eV (root mean square; 12% of their mean), and most where the defect rearranges the film widely. Nine more had saddles whose filled level lay over r²SCAN's conduction edge or within 0.3 eV of it, and at least four of those ionised. Even with their electrons kept at the defect, the nine fell by 25% on average (17% in HSE06 at those structures), and two by over 75%. ", "lab_check": "Nothing that this method gives for defects in this film has been checked against measurements. Against six measured amorphous oxides with Sn or Mg, HSE06's gaps were on average 31% too narrow, and HISS's and DD-PBE0's 12 and 15% off (root mean squares). What follows is of the same method in oxides of In, Ga and Zn alone. We found no measurement of single hops in a film, or of H⁻'s, so only H⁺'s long-range diffusion was tested. For H⁺ in crystalline In₂O₃, HSE06's diffusivity at 450 °C was 6 times the measured one, within our bar of 30 times, but its activation energy was 44% (0.21 eV) too high, which misses our bar of 25%. In amorphous InGaZnO₄, HSE06's diffusivity (a geometric mean of eight cells) was off from four measured ones by a factor of 12 (from the logarithms' root mean square), within the bar of 30, being about 12 times too low at 100 °C and 19 times too high at 400. Its activation energy was 54% (0.44 eV) over the slope through those four, which misses the bar of 25%, and the other methods' were 46 to 68% over. The search was widened after the first comparison, in which HSE06 had a factor of 14 and 61%. The four are from one study, by way of a later paper's figure, of films rich in H whose ratio we took to be 1:1:1, and don't lie on one line: deuterium's slope up to 200 °C is 0.89 eV, and H's from 300 °C is 1.29. In crystalline ZnO, where we set no bar as measured slopes disagree, HSE06's diffusivity at 300 °C was about 85 times two measured ones, which traps may lower. Models of films' anneals and transistors' drift that were built on like calculations have missed their tests against measurements.", "cell": {"atoms": "In20 Ga10 Sn10 Zn20 O85", "side_Å": 12.19, "film's_density_g/cm³": 6.36}, "site": "cell 3, site 72, an O that was chosen at random, apart from its cell's others", "charges": [{"charge": "+1", "start": {"hydrogen_is": "a hydroxyl", "hydrogen": [{"nearest_O_Å": 0.992, "next_O_Å": 1.69, "between_those_O_Å": 2.64, "nearest_O's_metals": "Zn at 2.13 Å (5 O), Sn at 2.17 Å (6 O), In at 2.21 Å (5 O)", "Bader_charge_e": 0.61}]}, "search": "19 relaxations at neighbouring places, 35 NEBs and 42 saddles", "hops": [{"hop": "the proton moves to another O", "saddles_on_the_way": 2, "H_moves_Å": [1.96], "film's_change": {"furthest_move": "Zn by 0.54 Å", "move_over_0.5_Å": "1 Zn", "bonds_broken": "1 Zn–O"}, "saddle": {"its_unstable_mode_moves_most": "H", "hydrogen": [{"nearest_O_Å": 1.205, "next_O_Å": 1.23, "between_those_O_Å": 2.33, "nearest_O's_metals": "Sn at 2.02 Å (6 O), Sn at 2.19 Å (6 O)", "Bader_charge_e": 0.61}], "atoms_within_3.5_Å_of_the_moving_H_xyz": "H 0.00 0.00 0.00; O -0.58 -0.52 0.92; O 1.08 0.32 -0.48; Sn 1.50 -0.26 1.54; Zn 0.97 -0.88 -2.09; O 0.27 -2.43 -1.03; Sn -2.35 0.32 1.41; Zn 1.52 2.16 -0.95; In -1.73 -2.49 -0.45; O -2.89 1.21 -0.41; O 1.69 1.84 1.97; O 1.91 -2.34 1.23; O -1.60 2.19 1.83; O 0.25 3.27 -0.01", "imaginary_wavenumber_cm⁻¹": 904}, "end": {"hydrogen_is": "a hydroxyl", "hydrogen": [{"nearest_O_Å": 0.985, "next_O_Å": 1.77, "between_those_O_Å": 2.52, "nearest_O's_metals": "Zn at 1.96 Å (4 O), Zn at 2.05 Å (5 O), Sn at 2.27 Å (6 O)", "Bader_charge_e": 0.61}]}, "end_over_the_start_eV": {"r²SCAN": 0.46, "HSE06": 0.46, "DD-PBE0": 0.46, "HISS": 0.43, "HSE06, relaxed": 0.47}, "barrier_eV": {"r²SCAN": 0.65, "HSE06": 0.64, "DD-PBE0": 0.65, "HISS": 0.65, "HSE06, relaxed": 0.66}, "barrier's_range_across_methods": {"eV": 0.01, "percent_of_their_mean": 2}, "zero-point_change_eV": -0.1, "rates": {"100 °C": {"prefactor_THz": 96.0, "log10_of_the_rate_per_second": {"r²SCAN": 5.3, "HSE06": 5.3, "DD-PBE0": 5.2, "HISS": 5.2, "HSE06, relaxed": 5.1}, "range_in_decades": 0.2, "H's_rate_over_D's": 4.0}, "250 °C": {"prefactor_THz": 34.0, "log10_of_the_rate_per_second": {"r²SCAN": 7.3, "HSE06": 7.3, "DD-PBE0": 7.3, "HISS": 7.3, "HSE06, relaxed": 7.2}, "range_in_decades": 0.1, "H's_rate_over_D's": 2.7}, "400 °C": {"prefactor_THz": 20.0, "log10_of_the_rate_per_second": {"r²SCAN": 8.5, "HSE06": 8.5, "DD-PBE0": 8.4, "HISS": 8.4, "HSE06, relaxed": 8.4}, "range_in_decades": 0.1, "H's_rate_over_D's": 2.2}}}, {"hop": "the proton moves to another O", "saddles_on_the_way": 2, "H_moves_Å": [3.16], "film's_change": {"furthest_move": "Zn by 1.55 Å", "move_over_0.5_Å": "1 Zn, 1 In and 1 O", "bonds_broken": "2 Zn–O", "bonds_made": "1 In–O and 1 Zn–O"}, "saddle": {"its_unstable_mode_moves_most": "H", "hydrogen": [{"nearest_O_Å": 1.198, "next_O_Å": 1.27, "between_those_O_Å": 2.45, "nearest_O's_metals": "Zn at 2.04 Å (4 O), Zn at 2.04 Å (5 O), Zn at 2.06 Å (4 O), Zn at 2.30 Å (5 O)", "Bader_charge_e": 0.6}], "atoms_within_3.5_Å_of_the_moving_H_xyz": "H 0.00 0.00 0.00; O -0.01 0.49 -1.09; O 0.27 -0.33 1.20; Zn 1.31 1.32 0.60; Zn -1.80 -0.48 -1.26; O -2.42 0.28 0.38; Zn 1.32 -0.81 -1.93; O 1.27 -2.27 -0.36; In -1.66 -0.50 2.10; Sn 1.99 -1.52 1.45; O 2.88 0.08 0.60; Zn -0.50 2.40 -1.72; Zn -0.46 -3.21 0.24; O 2.24 2.29 -0.89; O -2.04 -2.50 1.28", "imaginary_wavenumber_cm⁻¹": 985}, "end": {"hydrogen_is": "a hydroxyl", "hydrogen": [{"nearest_O_Å": 1.012, "next_O_Å": 1.59, "between_those_O_Å": 2.58, "nearest_O's_metals": "Zn at 1.95 Å (4 O), Zn at 2.03 Å (5 O), Zn at 2.10 Å (5 O)", "Bader_charge_e": 0.63}]}, "end_over_the_start_eV": {"r²SCAN": -0.13, "HSE06": -0.17, "DD-PBE0": -0.17, "HISS": -0.24, "HSE06, relaxed": -0.16}, "barrier_eV": {"r²SCAN": 0.77, "HSE06": 0.85, "DD-PBE0": 0.86, "HISS": 0.95, "HSE06, relaxed": 0.86}, "barrier's_range_across_methods": {"eV": 0.18, "percent_of_their_mean": 21}, "zero-point_change_eV": -0.13, "other_saddles_that_slow_it": [{"over_r²SCAN's_highest_eV": {"r²SCAN": -0.03, "HSE06": -0.07, "DD-PBE0": -0.09, "HISS": -0.2}, "imaginary_wavenumber_cm⁻¹": 596, "zero-point_change_eV": -0.02, "prefactor_THz": {"100 °C": 23.0, "250 °C": 22.0, "400 °C": 22.0}}], "rates": {"100 °C": {"prefactor_THz": 660.0, "log10_of_the_rate_per_second": {"r²SCAN": 3.3, "HSE06": 2.8, "DD-PBE0": 2.7, "HISS": 2.0, "HSE06, relaxed": 2.6}, "range_in_decades": 1.4, "H's_rate_over_D's": 1.8}, "250 °C": {"prefactor_THz": 180.0, "log10_of_the_rate_per_second": {"r²SCAN": 6.1, "HSE06": 5.7, "DD-PBE0": 5.6, "HISS": 5.1, "HSE06, relaxed": 5.5}, "range_in_decades": 1.1, "H's_rate_over_D's": 1.7}, "400 °C": {"prefactor_THz": 93.0, "log10_of_the_rate_per_second": {"r²SCAN": 7.7, "HSE06": 7.3, "DD-PBE0": 7.2, "HISS": 6.8, "HSE06, relaxed": 7.2}, "range_in_decades": 0.9, "H's_rate_over_D's": 1.7}}, "notes": ["Its rates, and H's over D's (in r²SCAN), count the other saddle given too, while the barrier and the prefactor beside them are those of r²SCAN's highest alone. A height over it is from single points at both saddles, as the search left them, with spin tested only at a narrow gap. Relaxed HSE06 takes HSE06's."]}, {"hop": "the proton moves to another O", "saddles_on_the_way": 2, "H_moves_Å": [2.66], "film's_change": {"furthest_move": "In by 0.48 Å", "bonds_made": "1 In–O"}, "saddle": {"its_unstable_mode_moves_most": "H", "hydrogen": [{"nearest_O_Å": 1.194, "next_O_Å": 1.27, "between_those_O_Å": 2.39, "nearest_O's_metals": "Zn at 2.10 Å (5 O), Sn at 2.10 Å (6 O), In at 2.17 Å (6 O)", "Bader_charge_e": 0.59}], "atoms_within_3.5_Å_of_the_moving_H_xyz": "H 0.00 0.00 0.00; O 0.86 -0.43 0.71; O -1.21 0.29 -0.25; In -1.10 -0.68 1.62; Zn 1.81 1.17 -0.26; O 0.79 0.66 -1.95; Zn -0.88 -0.42 -2.06; Zn -2.18 1.99 -0.23; O -1.45 -2.58 0.69; O 1.88 -2.28 -1.01; Sn 2.62 -1.57 0.81; O 0.12 1.14 2.96; Zn 0.16 -3.23 -0.38; Zn 1.99 -0.81 -2.59; O 2.25 2.22 1.34; O 3.49 0.03 -0.08; Zn 0.22 2.41 -2.51", "imaginary_wavenumber_cm⁻¹": 1122}, "end": {"hydrogen_is": "a hydroxyl", "hydrogen": [{"nearest_O_Å": 0.978, "next_O_Å": 1.83, "between_those_O_Å": 2.62, "nearest_O's_metals": "Zn at 1.98 Å (4 O), Zn at 2.12 Å (4 O), In at 2.16 Å (6 O)", "Bader_charge_e": 0.58}]}, "end_over_the_start_eV": {"r²SCAN": 0.15, "HSE06": 0.18, "DD-PBE0": 0.17, "HISS": 0.16, "HSE06, relaxed": 0.19}, "barrier_eV": {"r²SCAN": 0.8, "HSE06": 0.84, "DD-PBE0": 0.85, "HISS": 0.91, "HSE06, relaxed": 0.86}, "barrier's_range_across_methods": {"eV": 0.11, "percent_of_their_mean": 13}, "zero-point_change_eV": -0.13, "other_saddles_that_slow_it": [{"over_r²SCAN's_highest_eV": {"r²SCAN": -0.06, "HSE06": -0.06, "DD-PBE0": -0.07, "HISS": -0.16}, "imaginary_wavenumber_cm⁻¹": 596, "zero-point_change_eV": -0.02, "prefactor_THz": {"100 °C": 23.0, "250 °C": 22.0, "400 °C": 22.0}}], "rates": {"100 °C": {"prefactor_THz": 540.0, "log10_of_the_rate_per_second": {"r²SCAN": 3.3, "HSE06": 2.8, "DD-PBE0": 2.8, "HISS": 2.4, "HSE06, relaxed": 2.5}, "range_in_decades": 0.9, "H's_rate_over_D's": 2.4}, "250 °C": {"prefactor_THz": 120.0, "log10_of_the_rate_per_second": {"r²SCAN": 6.0, "HSE06": 5.6, "DD-PBE0": 5.6, "HISS": 5.3, "HSE06, relaxed": 5.5}, "range_in_decades": 0.7, "H's_rate_over_D's": 2.1}, "400 °C": {"prefactor_THz": 62.0, "log10_of_the_rate_per_second": {"r²SCAN": 7.5, "HSE06": 7.2, "DD-PBE0": 7.2, "HISS": 6.9, "HSE06, relaxed": 7.1}, "range_in_decades": 0.6, "H's_rate_over_D's": 1.9}}, "notes": ["Its rates, and H's over D's (in r²SCAN), count the other saddle given too, while the barrier and the prefactor beside them are those of r²SCAN's highest alone. A height over it is from single points at both saddles, as the search left them, with spin tested only at a narrow gap. Relaxed HSE06 takes HSE06's."]}]}, {"charge": "−1", "start": {"hydrogen_is": "H on metal", "hydrogen": [{"nearest_O_Å": 2.492, "its_metals": "Sn at 1.78 Å (5 O), Sn at 1.92 Å (5 O)", "Bader_charge_e": -0.45}]}, "search": "22 relaxations at neighbouring places, 16 NEBs and 19 saddles", "ionising": "It can give electrons to the conduction band, as it becomes a hydroxyl. In r²SCAN the lowest such way found has its top 1.56 eV over the start. That is only an upper bound, and has no rate, since the band lies well over its true edge at this k-point.", "hops": [{"hop": "H moves among the metals", "saddles_on_the_way": 1, "H_moves_Å": [2.05], "film's_change": {"furthest_move": "O by 1.23 Å", "move_over_0.5_Å": "7 O, 3 Zn and 1 Sn", "bonds_broken": "1 In–O, 2 Sn–O and 4 Zn–O", "bonds_made": "2 Ga–O, 1 Sn–O and 3 Zn–O"}, "saddle": {"its_unstable_mode_moves_most": "H", "hydrogen": [{"nearest_O_Å": 2.256, "its_metals": "Sn at 1.75 Å (5 O), Sn at 2.18 Å (5 O)", "Bader_charge_e": -0.39}], "atoms_within_3.5_Å_of_the_moving_H_xyz": "H 0.00 0.00 0.00; Sn 0.10 0.43 1.69; Sn -0.99 0.10 -1.94; O 0.73 -0.94 -1.92; O -2.00 -1.15 -0.57; O -1.37 1.70 0.94; O 2.25 0.33 1.01; Zn -2.55 0.12 0.89; O 0.65 -1.52 2.21; Zn 1.01 -2.50 -0.88; O -1.71 -0.29 2.65; O -0.14 1.80 -2.67; Ga 2.43 -1.47 1.57; O -2.59 1.28 -1.72", "imaginary_wavenumber_cm⁻¹": 103}, "end": {"hydrogen_is": "H on metal", "hydrogen": [{"nearest_O_Å": 2.26, "its_metals": "Sn at 1.72 Å (5 O)", "Bader_charge_e": -0.36}]}, "end_over_the_start_eV": {"r²SCAN": 0.93, "HSE06": 0.97, "DD-PBE0": 0.98, "HISS": 1.17, "HSE06, relaxed": 0.97}, "barrier_eV": {"r²SCAN": 1.12, "HSE06": 1.13, "DD-PBE0": 1.14, "HISS": 1.24, "HSE06, relaxed": 1.14}, "barrier's_range_across_methods": {"eV": 0.11, "percent_of_their_mean": 10}, "zero-point_change_eV": -0.07, "rates": {"100 °C": {"prefactor_THz": 720.0, "log10_of_the_rate_per_second": {"r²SCAN": -0.3, "HSE06": -0.4, "DD-PBE0": -0.5, "HISS": -1.8, "HSE06, relaxed": -0.5}, "range_in_decades": 1.5, "H's_rate_over_D's": 1.1}, "250 °C": {"prefactor_THz": 570.0, "log10_of_the_rate_per_second": {"r²SCAN": 3.9, "HSE06": 3.9, "DD-PBE0": 3.8, "HISS": 2.9, "HSE06, relaxed": 3.8}, "range_in_decades": 1.1, "H's_rate_over_D's": 1.1}, "400 °C": {"prefactor_THz": 520.0, "log10_of_the_rate_per_second": {"r²SCAN": 6.3, "HSE06": 6.3, "DD-PBE0": 6.2, "HISS": 5.5, "HSE06, relaxed": 6.2}, "range_in_decades": 0.8, "H's_rate_over_D's": 1.1}}}, {"hop": "from H on metal to a hydroxyl", "saddles_on_the_way": 1, "H_moves_Å": [2.27], "film's_change": {"furthest_move": "O by 0.56 Å", "move_over_0.5_Å": "1 O", "bonds_broken": "1 Sn–O", "bonds_made": "2 Zn–O"}, "saddle": {"its_unstable_mode_moves_most": "H", "hydrogen": [{"nearest_O_Å": 1.383, "next_O_Å": 2.32, "between_those_O_Å": 3.13, "nearest_O's_metals": "Zn at 1.97 Å (4 O), Sn at 2.09 Å (6 O), Sn at 2.19 Å (5 O)", "its_metals": "Sn at 1.88 Å (5 O), Sn at 2.10 Å (5 O)", "Bader_charge_e": -0.05}], "atoms_within_3.5_Å_of_the_moving_H_xyz": "H 0.00 0.00 0.00; O -0.55 0.38 1.21; Sn 1.55 -0.23 1.04; Sn 0.14 -1.08 -1.80; Zn -1.55 -1.32 1.07; O -1.53 0.06 -1.75; O -0.87 -2.40 -0.44; O 1.50 2.03 0.73; Sn -0.69 2.43 0.80; O 0.88 0.54 -2.83; O -0.29 2.77 -1.23; O 1.49 -2.21 1.65; O -2.54 2.00 0.11; Zn -0.88 1.61 -2.78; O 1.90 -2.08 -1.79; Zn 1.74 2.81 -1.06", "imaginary_wavenumber_cm⁻¹": 1419}, "end": {"hydrogen_is": "a hydroxyl", "hydrogen": [{"nearest_O_Å": 1.041, "next_O_Å": 1.52, "between_those_O_Å": 2.56, "nearest_O's_metals": "Zn at 2.07 Å (4 O), Sn at 2.13 Å (6 O), Sn at 2.30 Å (5 O)", "Bader_charge_e": 0.6}], "trapped_electrons": {"of_the_highest_filled_level": "Sn with 5 O has 21% (and gains 0.72 e), Sn with 5 O has 10% (and gains 0.35 e)", "closest_of_those_metals": "Sn–Sn at 2.92 Å, against 3.82 in the perfect film"}}, "end_over_the_start_eV": {"r²SCAN": 0.03, "HSE06": -0.08, "DD-PBE0": -0.06, "HISS": 0.1, "HSE06, relaxed": -0.08}, "barrier_eV": {"r²SCAN": 1.52, "HSE06": 1.59, "DD-PBE0": 1.61, "HISS": 1.89, "HSE06, relaxed": 1.58}, "barrier's_range_across_methods": {"eV": 0.37, "percent_of_their_mean": 23}, "zero-point_change_eV": -0.1, "rates": {"100 °C": {"prefactor_THz": 4700.0, "log10_of_the_rate_per_second": {"r²SCAN": -4.8, "HSE06": -5.8, "DD-PBE0": -6.1, "HISS": -9.8, "HSE06, relaxed": -5.7}, "range_in_decades": 5.0, "H's_rate_over_D's": 6.0}, "250 °C": {"prefactor_THz": 900.0, "log10_of_the_rate_per_second": {"r²SCAN": 0.3, "HSE06": -0.3, "DD-PBE0": -0.6, "HISS": -3.2, "HSE06, relaxed": -0.3}, "range_in_decades": 3.6, "H's_rate_over_D's": 2.4}, "400 °C": {"prefactor_THz": 530.0, "log10_of_the_rate_per_second": {"r²SCAN": 3.4, "HSE06": 2.8, "DD-PBE0": 2.6, "HISS": 0.6, "HSE06, relaxed": 2.9}, "range_in_decades": 2.8, "H's_rate_over_D's": 1.9}}}]}], "note_on_the_runs": "A run of rough relaxations has up to four, with the time of all and the steps of the longest.", "run_times": ["rough r²SCAN relaxations of a search, in our DFT code, 11 runs (146 atoms): 125 to 968 s each on 4 vCPUs (AMD EPYC, Intel Xeon).", "rough r²SCAN bands, with their saddles and descents, in our DFT code, 51 runs (146 atoms): 216 to 5,112 s each on 4 vCPUs (AMD EPYC, Intel Xeon).", "r²SCAN saddle search and single point, in our DFT code, 6 runs (146 atoms): 200 to 469 s each on 8 vCPUs (AMD EPYC, Intel Xeon).", "single points in HSE06, DD-PBE0, HISS, with the search for lower states, in our DFT code, 10 runs (146 atoms): 36 to 63 s each on one H100.", "HSE06 saddle search and single point, in our DFT code, 5 runs (146 atoms): 27 to 30 s each on one H100.", "r²SCAN relaxation and single point, in our DFT code, 5 runs (146 atoms): 214 to 588 s each on 8 vCPUs (AMD EPYC, Intel Xeon).", "HSE06 relaxation and single point, in our DFT code, 5 runs (146 atoms): 22 to 35 s each on one H100.", "the whole cell's rough r²SCAN force constants, by finite differences, in our DFT code, 8 runs (146 atoms): 125 to 170 s each on one H100.", "single points in r²SCAN, HSE06, DD-PBE0, HISS, with the search for lower states, in our DFT code, 3 runs (146 atoms): 38 to 76 s each on one H100."]}